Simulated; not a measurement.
{"formula": "Ni9RuAl2", "space_group": "P4/mmm", "property": "Mössbauer parameters", "of": {"nucleus": "99Ru"}, "method": {"name": "r²SCAN", "program": "dft", "known_error": "In our tests its isomer shifts missed 11 measured ones by 0.06 mm/s on average, of a range of 1.9."}, "notes": ["The parameters are for atoms at rest. Velocities are for the γ ray of 89.4 keV. The coupling is eQVzz, for the excited level's tabulated quadrupole moment Q of +231 mb (Stone, IAEA, INDC(NDS)-0833, 2021).", "The hyperfine field rests on the calculated magnetic order, leaves out its orbital and dipolar parts, which can be as large, and isn't given as a value. In our tests on two oxides, with parallel spins, it was 0.9 and 2.9 times the measured one.", "The isomer shift is against Ru metal, from the density at the nucleus by a straight line that is fitted to the measured shifts of 11 sites. Four of those are complex ions, which we calculated in salts of our own choice. We haven't compared this nucleus's calculated couplings with measured ones.", "The gradients are those of the magnetic state, whose order, uneven filling of the orbitals or slight distortion can give a site a gradient or an asymmetry that the structure's symmetry forbids.", "The remaining notes are on the crystal's structure and ground state.", "r²SCAN can give a metal moments that are too large, or that the real one lacks, and can choose the wrong order."], "caution": "The crystal's structure or ground state is in some doubt; see the notes after the results.", "values": {"sites": {"Ru": {"isomer_shift_mm_per_s": -0.03, "quadrupole_coupling_mm_per_s": 0.1, "Vzz_1e21_V_per_m2": 1.25, "asymmetry": 0, "Vzz_axis": "along c", "contact_hyperfine_field_T": null}}}, "structure": {"cell": {"a": 3.558, "c": 10.596}, "sites": [["Ni", "1a", 0, 0, 0], ["Ni", "2e", 0, 0.5, 0.5], ["Ni", "2g", 0, 0, 0.3347], ["Ni", "4i", 0, 0.5, 0.1691], ["Ru", "1c", 0.5, 0.5, 0], ["Al", "2h", 0.5, 0.5, 0.3369]], "relaxed_in": "r²SCAN", "starting_structure": "a calculated one, made by putting other elements into a structure from the Materials Project or the Crystallography Open Database and relaxing it with the learned potential PET-OMat"}, "ground_state": {"method": "r²SCAN", "program": "dft", "energy_above_hull_meV_per_atom": 36, "magnetic_order": "ferromagnetic"}, "notes_on_the_results": {"notes": ["At Ru the calculation gives a contact hyperfine field of −39.4 T, counted as positive along the crystal's net spin moment.", "By Löwdin's projections, Ru's d orbitals hold 7.36 electrons, and dxy + dx²−y² − (dxz + dyz)/2 − dz² is +0.07, with z along the axis of Vzz. These counts move charge from anions to cations, so they compare only between sites with like neighbours, and to about 0.03 electron. A positive imbalance makes Vzz more positive, but uneven p orbitals, which aren't counted, often outweigh it.", "The remaining notes are on the crystal's structure and ground state.", "The ground state leaves out spin–orbit coupling, which is strong on Ru, and can change or remove the moments, and with them the order and any gap."]}, "run_times": {"this_property": ["r²SCAN single point with electric field gradients, 2 runs (12 atoms, spin-polarised): 38 s (726 k-points) and 59 s (1,296 k-points) on 16 vCPUs (AMD EPYC).", "r²SCAN single point (12 atoms, 784 k-points, spin-polarised): 36 s on 16 vCPUs (AMD EPYC).", "Together these used 35 vCPU-minutes."]}}